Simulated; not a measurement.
{"formula": "Ta6CoSn2", "space_group": "P-62m", "property": "electric field gradients and quadrupole couplings", "method": {"name": "r²SCAN", "program": "dft", "known_error": "In our tests on 74 crystals, none a known magnet or with a U, 83 quadrupole couplings lay typically 10% from the measured ones, but small ones can be far off, and in four salts with nearly degenerate d orbitals Fe's Mössbauer splittings were mostly 1.6 to 3 times too large."}, "notes": ["The gradients are for atoms at rest. Vzz is the tensor's principal value of largest size. A coupling is the size of eQVzz/h, for the isotope's tabulated quadrupole moment Q (Stone, IAEA, INDC(NDS)-0833, 2021). A site's number counts its element's sites in the structure's order.", "Spin–orbit coupling is left out, which can move the gradients at and beside Ta and Sn. In our tests it moved some heavy elements' by next to nothing, and Bi's in Bi₂Se₃ by over half.", "The gradients are those of the magnetic state, whose order, uneven filling of the orbitals or slight distortion can give a site a gradient or an asymmetry that the structure's symmetry forbids. Where it makes a site's atoms differ, the largest is given. An NQR line leaves out the hyperfine field of that order, which would split it.", "The remaining notes are on the crystal's structure and ground state.", "r²SCAN puts the magnetic metals Cr, Fe and Co too low in energy beside many of their compounds, so one that has been made can seem unstable, most of all where that element is among its competing phases."], "caution": "Some of these results are doubtful; see the notes after them.", "values": {"sites": {"Ta1": {"Vzz_1e21_V_per_m2": 21.2, "asymmetry": 0.29, "isotope": "181Ta", "quadrupole_coupling_size_MHz": 1621, "highest_NQR_line_MHz": 344}, "Ta2": {"Vzz_1e21_V_per_m2": -3.26, "asymmetry": 0.42, "isotope": "181Ta", "quadrupole_coupling_size_MHz": 250, "highest_NQR_line_MHz": 52.5}, "Co": {"Vzz_1e21_V_per_m2": -1.61, "asymmetry": 0.0, "Vzz_axis": "along c", "isotope": "59Co", "quadrupole_coupling_size_MHz": 16.3, "highest_NQR_line_MHz": 3.5}, "Sn": {"Vzz_1e21_V_per_m2": 9.11, "asymmetry": 0.0}}}, "structure": {"cell": {"a": 7.363, "c": 3.442}, "sites": [["Ta", "3f", 0.3854, 0, 0], ["Ta", "3g", 0.7595, 0, 0.5], ["Co", "1a", 0, 0, 0], ["Sn", "2d", "1/3", "2/3", 0.5]], "relaxed_in": "r²SCAN", "starting_structure": "a calculated one from the Alexandria database"}, "ground_state": {"method": "r²SCAN", "program": "dft", "energy_above_hull_meV_per_atom": 104, "magnetic_order": "antiferromagnetic", "kind_of_order_is_decided_in_this_method": false}, "notes_on_the_results": {"notes": ["By Löwdin's projections, Co's d orbitals hold 7.78 electrons, and dxy + dx²−y² − (dxz + dyz)/2 − dz² is −0.02, with z along the axis of Vzz. These counts move charge from anions to cations, so they compare only between sites with like neighbours, and to about 0.03 electron. A positive imbalance makes Vzz more positive, but uneven p orbitals, which aren't counted, often outweigh it.", "At Ta1, Ta2 and Sn, a coarser mesh of k-points may change the gradient by up to a quarter, or by 0.04 × 10²¹ V/m² where it is small.", "The remaining notes are on the crystal's structure and ground state.", "The magnetic order is undecided, since the lowest states are too close to rank with confidence. DFT often gives a metal weak moments that the real one lacks, so this one's may not be real."]}, "run_times": {"this_property": ["r²SCAN single point with electric field gradients, 2 runs (18 atoms, spin-polarised): 43 s (7×7×7 k-mesh) and 68 s (810 k-points) on 16 vCPUs (AMD EPYC).", "r²SCAN single point (18 atoms, 7×7×7 k-mesh, spin-polarised): 53 s on 16 vCPUs (AMD EPYC).", "Together these used 44 vCPU-minutes."]}}